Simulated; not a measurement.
{"formula": "K2O", "space_group": "Fm-3m", "property": "relaxed structure and ground state", "method": {"name": "revPBE", "program": "dft", "in_general": "The crystal is relaxed with density functional theory in a plane-wave PAW code, using revPBE, a GGA functional, with spin. DFT starts from a learned potential's guess (PET-MAD or PET-OMat) where that lies near the starting structure, and from the starting structure too where the guess goes far. A few collinear magnetic orders are tried wherever a moment survives, and the relaxation keeps the starting symmetry unless such an order lowers it. All this is at 0 K, for perfectly ordered crystals, without zero-point energy, spin–orbit coupling, a Hubbard U or long-range dispersion forces."}, "values": {"volume_Å3_per_atom": 24.05, "density_g_per_cm3": 2.17, "formation_energy_eV_per_atom": -0.891, "band_gap_eV": 1.7, "least_direct_gap_eV": 2.06, "magnetic_order": "none"}, "structure": {"cell": {"a": 6.608}, "sites": [["K", "8c", 0.25, 0.25, 0.25], ["O", "4a", 0, 0, 0]], "relaxed_in": "revPBE", "starting_structure": "a measured one from the Crystallography Open Database", "before_relaxation": {"space_group": "Fm-3m", "cell": {"a": 6.436}, "sites": [["K", "8c", 0.25, 0.25, 0.25], ["O", "4a", 0, 0, 0]]}}, "measured": ["Measured at an unlisted temperature: a = 6.436 Å (Zintl et al., Zeitschrift für Elektrochemie und angewandte physikalische Chemie 40, 588, 1934; COD 1010878). Cells that old were often given in kX units, and so may be 0.2% too short. The relaxed volume is 8.2% larger."], "notes_on_the_results": {"notes": ["Relaxed K₂O: space group Fm-3m, 3 atoms in the primitive cell, 24.05 Å³ per atom, 2.17 g/cm³", "Neighbours: K has 4 O at 2.86 Å [KO₄ tetrahedron]. O has 8 K at 2.86 Å [OK₈ cube]. The shortest K–K distance is 3.30 Å.", "Formation energy: −0.891 eV per atom, from bcc K (space group Im-3m) and O₂ molecules.", "Magnetism: no moments survive from a start with parallel spins.", "Band gap (revPBE): 1.70 eV, indirect, from X to Γ. The least direct gap is 2.06 eV, at Γ."]}, "run_times": {"this_calculation": ["revPBE single point, 2 runs (3 atoms): 5 s (5×5×5 k-mesh, spin-polarised) and 5 s (8×8×8 k-mesh) on 4 vCPUs (AMD EPYC).", "revPBE relaxation (3 atoms, 5×5×5 k-mesh, 5 steps): 7 s on 4 vCPUs (AMD EPYC).", "revPBE single point with band energies, 3 runs (3 atoms, 5×5×5 k-mesh): from 4 s (bands at 12 k-points) to 5 s (bands at 47 k-points) on 4 vCPUs, summing to 13 s.", "Together these used 2.0 vCPU-minutes."]}}